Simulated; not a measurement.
{"property": "capture of carriers at a defect's level", "host": "β-Ga₂O₃", "formula": "Ga2O3", "space_group": "C2/m", "defect": "Cl on a site of O next to N on a site of O", "symbol": "Cl_O–N_O", "level": "(+2/+1)", "lies_on": "site 1 of O's 3 kinds (3 Ga at a mean 1.91 Å in the crystal) and site 3 of O's 3 kinds (3 Ga at a mean 1.87 Å in the crystal)", "series": ["Capture at the levels of Cl_O–N_O in β-Ga₂O₃", "Capture at the (+2/+1) level of Cl_O in β-Ga₂O₃, alone and with a neighbouring defect", "Capture at the (+2/+1) level of N_O in β-Ga₂O₃, alone and with a neighbouring defect"], "method": "Every value is calculated by DFT, and not measured, in our plane-wave PAW DFT code. Each is under its method's name: the screened hybrid HSE06; DD-r²SCAN, which is r²SCAN with a share of 1/ε∞ = 0.265 of unscreened exact exchange; the middle-range hybrid HISS; or plain r²SCAN, whose gap is too narrow. The cell has 170 sites, on r²SCAN's lattice, with one mean-value k-point and smooth cutoffs centred on 510 eV (HSE06 and HISS) and 540 eV (DD-r²SCAN and r²SCAN). Each charge's start came from a search of many sites, shapes and spins in r²SCAN and HSE06, on an earlier build. HSE06 relaxed those starts. To find two states that a downhill path joins, one charge's structure is then given the other charge and relaxed. Each method relaxed both states at those spins, and followed each along the line through the minima, with closed shells kept unpolarised. Lower electronic states were searched for at both minima's structures, and not at the other points. The points take a looser SCF tolerance than the default, which moved a test's energy by under 0.2 meV. Where the carrier leaves its orbital on the defect, the difference of the two curves is extended as a straight line. Levels have Kumagai and Oba's correction (Phys. Rev. B 89, 195205), and count from that method's own band edges. The ions beyond the cell are added, as a second vibration that a point charge displaces, to the relaxation energies, Huang–Rhys factors, light, barriers and cross-sections. Cross-sections follow Alkauskas, Yan and Van de Walle (Phys. Rev. B 90, 075202), on each method's anharmonic curves. All take HSE06's electron–phonon coupling with the bands within 26 meV of the edge, uncorrected for the cell's charge, and a point charge's Sommerfeld factor at HSE06's harmonic mean mass. That analysis is by our own code. There is no spin–orbit coupling, dispersion term, vibrational entropy or narrowing of the gap by vibrations.", "lab_check": {"result": "This kind missed most of the marks that were set before it was compared with measurements. Only its levels passed. The figures are HSE06's, mostly for Si, Ge and GaN, and no gate oxide or silicon nitride was checked.", "levels": "Passed in HSE06 and DD-r²SCAN, and missed in the other two. 55 of 57 were found, and missed by 0.13 eV on average (10% of the gap), and by up to 0.67. DD-r²SCAN's missed by 0.13, HISS's by 0.18 and r²SCAN's by 0.28. Differences within a host missed by 0.14 eV, which is 90% of their mean size, though those over 0.2 eV had the right sign in 93% of pairs. The only three in oxides (Ga₂O₃ and ZnO) were all about 0.4 eV too shallow (34 to 71% of their depth). HSE06's gaps of GaN and AlN are 8% too narrow, and the other hybrids' 5 to 16% too wide. Oxides' gaps may be further off.", "relaxation_energies": "Missed. 20 were too large by 0.17 eV on average (53% of the measured mean), as an offset and not a factor, and the other hybrids' were larger still. In GaN about 0.07 eV of that comes from how the measured ones are defined. Changes within a host were good to 28%, and those over 0.1 eV had the right sign in 96% of pairs. Ten phonon energies were 37% too low, largely as they leave out the ions beyond the cell.", "light": "Missed. All 16 energies were too low, by 0.45 eV on average (17%; DD-r²SCAN's missed by 12% and HISS's by 11%) and by up to 1.3 in ZnO, though changes over 0.2 eV within a host all had the right sign. Ten widths in GaN were within 11% on average, but their order was unreliable.", "cross_sections": "Missed badly. 30 of 44 got a value. The 16 that release under three times their relaxation energy were off by a median factor of 10, and by up to 10⁵. The other 14 were off by a median factor of about 6,000, and by up to 10¹⁰ or more, nearly all too low, as were all 7 at attractive centres.", "barriers": "Missed. The cross-sections' own had a value for only 11, which missed by 0.02 eV on average, or as much as their size. Of the 16 classical barriers on the curves, 8 were under 0.1 eV, and the rest were 0.12 to 2.3 eV. So a high barrier or a small cross-section here doesn't show that the real capture is slow."}, "known_error": "A random sample, of 69 levels of 25 defects, was repeated in HSE06 in a cell about twice as large, at one k-point. In gaps over 2 eV the levels moved by 0.3% of the gap on average, the relaxation energies by 1.5% of their mean and the barriers by 5% of theirs. In narrower gaps those were 1.3%, 7% and 27%, the last mostly in a few cases. Cross-sections typically moved under twofold, but at worst by over 10⁵ (in Ge). By the later, fuller set of those repeats, about one in nine distances between the minima, and one in seven Huang–Rhys factors, moved by 10% or more. Searching 26 crossings in all coordinates changed their barriers by about 20% of their mean, and lowered 5 by over 0.1 eV. In a small cell, VASP's HSE06 repeated 172 sums of the two relaxation energies to 0.3% of their mean in the wider gaps, and to 0.5% in the narrower. In one more it ended in another electronic state, and was 55% higher. A barrier that rests on an extended curve is rough. Searching 61 defects again, with three times the random moves, found a lower state at 7 of their 183 stable charges (4%).", "definitions": "Q is the mass-weighted distance along the straight line from the higher charge's minimum (x = 0) to the lower's (x = 1). A charge's relaxation energy is its energy at the other's structure above its own minimum. Its phonon energy is from the cell's curvature along Q about that minimum, and its Huang–Rhys factor counts the phonons in its relaxation. A barrier on the curves is the least classical energy at which the two states meet, with the carrier at its band's edge. Tunnelling or a crossing off the line can make a real activation energy far lower, and a repulsive centre's field adds to it. Marcus's is (released − λ)²/4λ, for the mean relaxation energy λ, where the two are within twofold. A capture is inverted if it releases more than the final charge's relaxation energy. Light's energies are vertical ones, between the level and that band's edge. They're given where they lie in the gap and both charges keep the carrier on the defect, and don't show that it glows. A width is at half height, for a Gaussian. It takes one vibration along the line for all those in the cell, and so is narrower than they would give wherever soft and stiff ones both take part. A cross-section is for direct capture by many phonons alone, into one final structure, and is the coefficient over √(3kT/m), with the density-of-states mass. It leaves out capture through excited or hydrogen-like states, other vibrations, Auger capture and light, so a real one can be far larger. The carrier is taken to be in its band, though many oxides trap holes by themselves. A host's atom between the sites, with an empty site beside it, has sometimes just swung aside by about 1 Å, with its bonds whole. A small v is a vacancy.", "notes_with_values_in_HSE06_unless_they_name_another_method": ["In this host HSE06 traps a hole with no defect, about 0.24 eV from its band's edge. So a defect binds one only by as much as its level is deeper than that.", "Some of these results are doubtful; see the notes after them."], "band_gap_eV": {"HSE06": 4.21, "DD-r²SCAN": 5.54, "HISS": 5.39, "r²SCAN": 3.02}, "level_above_valence_band_eV": {"HSE06": 1.35, "DD-r²SCAN": 1.77, "HISS": 1.86, "r²SCAN": 0.27}, "distance_between_the_minima_u½Å": {"HSE06": 4.36, "DD-r²SCAN": 4.37, "HISS": 4.47, "r²SCAN": 4.2}, "longest_move_of_an_atom_Å": {"HSE06": 0.61, "DD-r²SCAN": 0.6, "HISS": 0.61, "r²SCAN": 0.59}, "part_of_each_relaxation_energy_from_ions_beyond_the_cell_eV": 0.3, "states": [{"charge": 2, "net_spin_μB": 0, "structure_in_HSE06": "One Cl lies 0.36 Å from a 3-fold site of O, with 3 Ga at 2.23 to 2.43 Å and 2 O at 2.87 to 2.89 Å. One N lies 0.70 Å from a 3-fold site of O, with 1 O at 1.51 Å and 3 Ga at 1.88 to 2.05 Å. Those two atoms are 3.37 Å apart.", "relaxation_is_a_rough_one_from_an_extended_curve_in": "r²SCAN", "relaxation_energy_eV": {"HSE06": 2.39, "DD-r²SCAN": 2.54, "HISS": 2.85, "r²SCAN": 1.59}, "phonon_energy_meV": {"HSE06": 78, "DD-r²SCAN": 77, "HISS": 83, "r²SCAN": 69}, "Huang_Rhys_factor": {"HSE06": 30.0, "DD-r²SCAN": 33.0, "HISS": 34.0, "r²SCAN": 22.0}}, {"charge": 1, "net_spin_μB": 1, "structure_in_HSE06": "One Cl lies 0.36 Å from a 3-fold site of O, with 3 Ga at 2.28 to 2.39 Å and 5 O at 2.86 to 2.87 Å. One N lies on a 3-fold site of O, with 3 Ga at 1.84 to 1.95 Å. Those two atoms are 3.08 Å apart.", "relaxation_is_a_rough_one_from_an_extended_curve_in": "HSE06, DD-r²SCAN, HISS and r²SCAN", "relaxation_energy_eV": {"HSE06": 4.1, "DD-r²SCAN": 4.52, "HISS": 4.81, "r²SCAN": 3.72}, "phonon_energy_meV": {"HSE06": 34, "DD-r²SCAN": 36, "HISS": 36, "r²SCAN": 33}, "Huang_Rhys_factor": {"HSE06": 120.0, "DD-r²SCAN": 120.0, "HISS": 130.0, "r²SCAN": 110.0}}], "electron_capture": {"reaction": "Cl_O–N_O(+2) + e⁻ → Cl_O–N_O(+1)", "centre": "attractive", "energy_released_eV": {"HSE06": 2.86, "DD-r²SCAN": 3.77, "HISS": 3.53, "r²SCAN": 2.75}, "barrier_rests_on_an_extended_curve_in": "HSE06, DD-r²SCAN, HISS and r²SCAN", "barrier_on_the_curves_eV": {"DD-r²SCAN": 0.05, "r²SCAN": 0.09}, "Marcus's_barrier_eV": {"HSE06": 0.01, "DD-r²SCAN": 0.0, "HISS": 0.01}, "no_cross_section": "No usable electron–phonon coupling was obtained."}, "hole_capture": {"reaction": "Cl_O–N_O(+1) + h⁺ → Cl_O–N_O(+2)", "centre": "repulsive", "energy_released_eV": {"HSE06": 1.35, "DD-r²SCAN": 1.77, "HISS": 1.86, "r²SCAN": 0.27}, "Marcus's_barrier_eV": {"HSE06": 0.28, "DD-r²SCAN": 0.22, "HISS": 0.25}, "no_cross_section": "No usable electron–phonon coupling was obtained."}, "agreement_between_methods": {"the_level_lies": {"in the gap's lower half": "HSE06, DD-r²SCAN, HISS and r²SCAN"}, "the_lower_barrier_on_the_curves_is": {"the electron's": "HSE06, DD-r²SCAN, HISS and r²SCAN"}, "the_electron's_capture_is": {"not inverted": "HSE06, DD-r²SCAN, HISS and r²SCAN"}, "the_hole's_capture_is": {"not inverted": "HSE06, DD-r²SCAN, HISS and r²SCAN"}, "range_of_λ_among_the_hybrids_as_percent_of_its_mean": 17}, "atoms_in_HSE06": {"orbital_that_takes_the_carrier": "By Löwdin's projections at x = 0.5 and one k-point, which can make like atoms differ, it has 59% on N1 (mostly p) and 26% on O1 (mostly p), and 1% on the half of the atoms that is furthest from the defect.", "bonds_and_near_distances_that_change_most_Å_from_+2_to_+1": ["O1–N1 1.506 → 2.632", "Ga8–O1 2.362 → 1.987", "O1–Ga7 2.035 → 1.857", "Ga6–O1 1.984 → 1.858", "Ga3–N1 2.046 → 1.948", "Ga2–N1 1.989 → 1.893"], "columns": "atom | place at x = 0, in Å from the defect's middle | move to x = 1, in Å | moments at x = 0 and 1, in μB | Bader charges likewise", "nearest_atoms": ["Cl1 | 0.84 -0.76 1.25 | 0.04 -0.03 0.04 | 0.00 0.01 | -0.63 -0.64", "N1 | -0.84 0.76 -1.25 | -0.10 0.02 0.60 | 0.00 0.77 | -0.91 -1.16", "O1 | -0.53 0.78 -2.72 | 0.22 -0.07 -0.48 | 0.00 0.06 | -0.94 -1.32", "Ga1 | -0.03 -0.89 -0.80 | -0.03 0.06 0.01 | 0.00 0.03 | 1.86 1.86", "Ga2 | 0.13 2.24 -0.34 | 0.02 0.04 0.09 | 0.00 0.03 | 1.92 1.93", "Ga3 | -2.86 0.75 -0.94 | -0.01 0.01 0.07 | 0.00 0.02 | 2.01 2.01", "Ga4 | 0.17 0.90 2.83 | 0.01 0.00 0.00 | 0.00 0.00 | 2.02 2.01", "Ga5 | 0.17 -2.47 2.85 | 0.00 0.00 0.00 | 0.00 0.00 | 2.02 2.02", "Ga6 | -1.39 2.36 -3.56 | 0.10 -0.11 -0.01 | 0.00 0.00 | 1.97 1.98", "Ga7 | -1.42 -0.83 -3.60 | 0.09 0.04 -0.03 | 0.00 0.00 | 1.95 1.96", "Ga8 | 1.82 0.74 -2.98 | -0.15 -0.01 -0.06 | 0.00 0.00 | 2.03 2.05"]}, "curves_in_HSE06": {"columns": "x | Q in u½Å | the cell's energy in eV above its own minimum, of Cl_O–N_O(+2) | of Cl_O–N_O(+1). Brackets mark a point that the curve leaves out, as one charge's electrons are changing their state there or before it, and a dash one that wasn't obtained.", "points": ["-0.33 | -1.42 | 2.677 | (5.632)", "-0.26 | -1.14 | 1.457 | (4.413)", "-0.19 | -0.82 | 0.625 | (3.580)", "-0.14 | -0.62 | 0.319 | (3.273)", "0.00 | 0.00 | 0.000 | (2.934)", "0.17 | 0.73 | 0.232 | 2.466", "0.33 | 1.45 | 0.680 | 1.404", "0.50 | 2.18 | 1.141 | 0.713", "0.67 | 2.90 | 1.534 | 0.298", "0.83 | 3.63 | 1.840 | 0.073", "1.00 | 4.36 | 2.092 | 0.000", "1.23 | 5.36 | 2.443 | 0.137", "1.48 | 6.46 | 2.954 | 0.603", "1.74 | 7.56 | 3.686 | 1.404", "2.00 | 8.69 | (4.724) | 2.603"]}, "host_crystal": {"primitive_cell_Å": ["0.0000 3.0398 0.0000", "-1.3888 0.0000 5.6410", "6.1283 -1.5199 0.0022"], "supercell_matrix": [[-2, -2, -1], [-4, 1, 0], [1, -1, -2]], "nearest_image_Å": 12.6, "means_over_directions_in_r²SCAN": {"optical_permittivity": 3.78, "static_permittivity": 11.0, "mean_longitudinal_optical_phonon_meV": 80}, "masses_of_one_band_and_valley_in_HSE06": {"electron": {"density_of_states": 0.27, "harmonic_mean": 0.27}, "hole": {"density_of_states": 3.7, "harmonic_mean": 3.6}}}, "notes_on_the_results": {"notes_with_values_in_HSE06_unless_they_name_another_method": ["At the other charge's structure Cl_O–N_O(+2) has a lower electronic state than the one whose values are given: by 0.35 eV in HSE06 (net spin 2 μB), 0.45 eV in DD-r²SCAN (net spin 2 μB) and 0.38 eV in HISS (net spin 2 μB).", "This Cl_O–N_O(+1) lies 0.04 eV above the lowest that was found at that charge. The level between the two charges' lowest states is at 1.31 eV from the valence band's edge.", "In the search for starts this pair at +2 lay above its separated parts at every Fermi level, so there it isn't bound, and would last only while they can't move.", "In HSE06, DD-r²SCAN and HISS an atom moves by over 0.6 Å, so one straight vibration describes the change only roughly."]}, "run_times": ["HSE06 relaxation and search for lower electronic states in our DFT code, 3 runs (170 atoms): 22 to 31 s each on one H100.", "HSE06 in our DFT code: both charges' relaxations, the points of both curves, and the searches for lower electronic states (170 atoms): 250 s on one H100.", "HSE06 relaxation of the perfect supercell, and band edges in the primitive cell, in our DFT code (170 atoms): 19 s on one H200.", "DD-r²SCAN in our DFT code: both charges' relaxations, the points of both curves, and the searches for lower electronic states (170 atoms): 368 s on one H100.", "DD-r²SCAN relaxation of the perfect supercell, and band edges in the primitive cell, in our DFT code (170 atoms): 17 s on one H200.", "HISS in our DFT code: both charges' relaxations, the points of both curves, and the searches for lower electronic states (170 atoms): 435 s on one H100.", "HISS relaxation of the perfect supercell, and band edges in the primitive cell, in our DFT code (170 atoms): 51 s on one H200.", "r²SCAN in our DFT code: both charges' relaxations, the points of both curves, and the searches for lower electronic states (170 atoms): 1,132 s on 32 vCPUs (Intel Xeon 6975P-C).", "r²SCAN relaxation of the perfect supercell, and band edges in the primitive cell, in our DFT code (170 atoms): 20 s on 32 vCPUs (AMD EPYC)."]}